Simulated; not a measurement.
{"formula": "Cr2Ni9Ga", "space_group": "P4/mmm", "property": "electric field gradients and quadrupole couplings", "method": {"name": "r²SCAN", "program": "our DFT code", "known_error": "In our tests on 74 crystals, none a known magnet or with a U, 83 quadrupole couplings lay typically 10% from the measured ones, but small ones can be far off, and in four salts with nearly degenerate d orbitals Fe's Mössbauer splittings were mostly 1.6 to 3 times too large."}, "notes": ["The gradients are for atoms at rest. Vzz is the tensor's principal value of largest size. A coupling is the size of eQVzz/h, for the isotope's tabulated quadrupole moment Q (Stone, IAEA, INDC(NDS)-0833, 2021). A site's number counts its element's sites in the structure's order.", "The gradient at Ni1, Ni2, Ni3 and Ni4 is less sure than the known error says. In our repeats of gradients over 0.3 × 10²¹ V/m² that passed our other checks, our DFT code's and VASP's sizes differed by over a quarter at 17 of 48 sites of Ni and 12 of 44 of Ir, against 4% of all others.", "The gradients are those of the magnetic state, whose order, uneven filling of the orbitals or slight distortion can give a site a gradient or an asymmetry that the structure's symmetry forbids. Where it makes a site's atoms differ, the largest is given. An NQR line leaves out the hyperfine field of that order, which would split it.", "The remaining notes are on the crystal's structure and ground state.", "r²SCAN puts the magnetic metals Cr, Fe and Co too low in energy beside many of their compounds, so one that has been made can seem unstable, most of all where that element is among its competing phases.", "r²SCAN can give a metal moments that are too large, or that the real one lacks, and can choose the wrong order."], "caution": "Some of these results are doubtful; see the notes after them.", "structure": {"cell": {"a": 3.524, "c": 10.62}, "sites": [["Cr", "2g", 0, 0, 0.3329], ["Ni", "1c", 0.5, 0.5, 0], ["Ni", "2e", 0, 0.5, 0.5], ["Ni", "2h", 0.5, 0.5, 0.3324], ["Ni", "4i", 0, 0.5, 0.1674], ["Ga", "1a", 0, 0, 0]], "relaxed_in": "r²SCAN", "starting_structure": "a calculated one from the Alexandria database"}, "values": {"sites": {"Cr": {"Vzz_1e21_V_per_m2": 0.48, "asymmetry": 0.0, "isotope": "53Cr", "quadrupole_coupling_size_MHz": 1.75, "highest_NQR_line_MHz": 0.875}, "Ni1": {"Vzz_1e21_V_per_m2": -1.55, "asymmetry": 0.0, "isotope": "61Ni", "quadrupole_coupling_size_MHz": 6.08, "highest_NQR_line_MHz": 3.04}, "Ni2": {"Vzz_1e21_V_per_m2": -2.0, "asymmetry": 0.79, "isotope": "61Ni", "quadrupole_coupling_size_MHz": 7.82, "highest_NQR_line_MHz": 4.3}, "Ni3": {"Vzz_1e21_V_per_m2": -3.12, "asymmetry": 0.0, "isotope": "61Ni", "quadrupole_coupling_size_MHz": 12.2, "highest_NQR_line_MHz": 6.11}, "Ni4": {"Vzz_1e21_V_per_m2": -2.26, "asymmetry": 0.22, "isotope": "61Ni", "quadrupole_coupling_size_MHz": 8.83, "highest_NQR_line_MHz": 4.45}, "Ga": {"Vzz_1e21_V_per_m2": 0.07, "asymmetry": 0.0, "Vzz_axis": "along c", "isotope": "69Ga", "quadrupole_coupling_size_MHz": 0.283, "highest_NQR_line_MHz": 0.141}}}, "ground_state": {"method": "r²SCAN", "program": "our DFT code", "energy_above_hull_meV_per_atom": 15, "magnetic_order": "ferrimagnetic"}, "notes_on_the_results": {"notes": ["At Ga, a coarser mesh of k-points changes the gradient by 33%.", "By Löwdin's projections, Ga's p orbital along the axis of Vzz holds 0.93 electrons, and the two across it 0.88 each on average. These counts move charge from anions to cations, so they compare only between sites with like neighbours, and to about 0.03 electron. In our tests an imbalance of under 0.2 electron followed the gradient poorly.", "At Cr, Ni1, Ni2, Ni3 and Ni4, a coarser mesh of k-points may change the gradient by up to a quarter, or by 0.04 × 10²¹ V/m² where it is small."]}, "run_times": {"this_property": ["Our DFT code, r²SCAN single point with electric field gradients, 2 runs (12 atoms, spin-polarised): 58 s (726 k-points) and 70 s (1,352 k-points) on 16 vCPUs (AMD EPYC).", "Our DFT code, r²SCAN single point (12 atoms, 800 k-points, spin-polarised): 57 s on 16 vCPUs (AMD EPYC).", "Together these used 49 vCPU-minutes."]}}